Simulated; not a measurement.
{"formula": "CrTiVS4", "space_group": "Cm", "property": "magnetocrystalline anisotropy and orbital moments", "method": {"name": "r²SCAN with spin–orbit coupling, by second variation with a local stand-in for r²SCAN's exchange–correlation kernel in the spins' response", "program": "dft", "known_error": "Our tests hardly cover such a crystal, and so don't give its error."}, "notes": ["These values belong to the calculated collinear order, which may well not be the real one, and another order would have others.", "In the calculated order, spins are opposed in all of the Ti–V pairs at 2.90 Å and in all of the Cr–V pairs at 3.01 Å. The real crystal's pattern can be another.", "Orbital moments are means over a site's atoms, within atomic spheres, in second variation, and positive where parallel to the atom's spin.", "The finest k-mesh has 576 points, with 135 empty bands and a smearing of 0.05 eV.", "The anisotropy is for 0 K, and includes the dipolar energy. We haven't tested the orbital moments against measurements.", "An element's sites are numbered as they come in the structure.", "The remaining notes are on the crystal's structure and ground state.", "r²SCAN can choose the wrong magnetic order, or give one to a crystal that really has none."], "caution": "Some of these results are doubtful; see the notes after them.", "values": {"anisotropy_constant_MJ_per_m3": 0.033, "anisotropy_energy_meV_per_magnetic_atom": 0.0081, "easy_axis": "b", "hard_axis": "[0.85 0 1]", "direction_is_clear_of_the_known_error": false, "orbital_moments_μB": {"spins along b": {"Cr": -0.016, "Ti": -0.014, "V": -0.022}, "spins along [−0.06 0 1]": {"Cr": -0.017, "Ti": -0.011, "V": -0.021}}}, "structure": {"cell": {"a": 12.808, "b": 3.474, "c": 6.031, "beta": 117.1}, "sites": [["Cr", "2a", 0, 0, 0], ["Ti", "2a", 0.4828, 0, 0.4402], ["V", "2a", 0.7367, 0, 0.7228], ["S", "2a", 0.1089, 0, 0.7526], ["S", "2a", 0.3775, 0, 0.7042], ["S", "2a", 0.6203, 0, 0.2635], ["S", "2a", 0.8637, 0, 0.1682]], "relaxed_in": "r²SCAN", "starting_structure": "a calculated one from the Open Quantum Materials Database"}, "ground_state": {"method": "r²SCAN", "program": "dft", "energy_above_hull_meV_per_atom": 32, "magnetic_order": "antiferromagnetic"}, "notes_on_the_results": {"notes": ["These values may be far off, even in sign, since it is an insulator whose Ti has 0 of one spin's d orbitals, and none of the other's, over 80% full.", "Spin–orbit coupling is added to the collinear state by second variation. In r²SCAN the spin moments within atomic spheres are Cr ±2.61, Ti ±0.57, V ±2.09, S3 ±0.03 μB. The magnetic atoms are taken to be those of Cr, Ti and V. Without spin–orbit coupling, and on a rough k-mesh, the gap is about 0.2 eV.", "The easiest direction comes out as b. Spins along [−0.06 0 1] cost 0.0081 meV per magnetic atom more, and along [0.85 0 1], the hardest, 0.0399. The barrier between the first two is K = 0.0328 MJ/m³, to within about 0.0004 from the k-points and their smearing. K is less than semilocal functionals usually miss by in an insulator, so which direction is easier isn't settled.", "In meV per magnetic atom, the energy along [−0.06 0 1] less that along b is made of −0.0038 from spin–orbit coupling in second variation and +0.0120 from the dipolar fields of every atom's moment, an anion's too (without a sample's shape). Half the change in each element's spin–orbit energy is Cr −0.0076, Ti +0.0034, V −0.0007, S +0.0010. That splits what two elements cause together equally between them, and would add up to the first part if second order were exact.", "The DFT code's own check of how the spins respond is poor here, so second variation may be far off a self-consistent result.", "The remaining notes are on the crystal's structure and ground state.", "Calculated moments can open a gap as narrow as this crystal's in one that is really a metal, as r²SCAN's do in TaSe₂, though a real gap may also be wider."]}, "run_times": {"this_property": ["r²SCAN single point with force-theorem magnetic anisotropy, 2 runs (14 atoms, 72 k-points, spin-polarised): 48 s and 3.6 min (576-point k-mesh for the non-self-consistent bands) on 16 vCPUs (AMD EPYC).", "pymatgen, Ewald sums of magnetic dipoles: 1 s on 4 vCPUs (Intel Xeon).", "Together these used 71 vCPU-minutes."]}}